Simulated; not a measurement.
{"formula": "Fe2WAl", "space_group": "P4/mmm", "property": "plasma frequency and Fermi velocity", "method": {"name": "r²SCAN", "program": "The DFT code and BoltzTraP2 26.3.1", "known_error": "In our tests on 28 metals, its plasma frequencies missed the measured ones by 13% in the median and were mostly too high, most of all in the magnets Fe and FeSn, at 1.7 and 2.6 times the measured."}, "notes": ["BoltzTraP2 interpolated the bands from 180 irreducible k-points. The sums over the Fermi surface are at 300 K, without spin–orbit coupling. The plasma frequency is Drude's, unscreened. All electrons are taken to have one mean free path λ, which isn't calculated. Correlations that make electrons heavier are left out.", "These are the figures of the magnetic order that is given, and can change much with that order.", "The remaining notes are on the crystal's structure and ground state.", "r²SCAN puts the magnetic metals Cr, Fe and Co too low in energy beside many of their compounds, so one that has been made can seem unstable, most of all where that element is among its competing phases.", "r²SCAN can give a metal moments that are too large, or that the real one lacks, and can choose the wrong order."], "caution": "The crystal's structure or ground state is in some doubt; see the notes after the results.", "structure": {"cell": {"a": 2.937, "c": 6.037}, "sites": [["Fe", "2g", 0, 0, 0.2547], ["W", "1c", 0.5, 0.5, 0], ["Al", "1d", 0.5, 0.5, 0.5]], "relaxed_in": "r²SCAN", "starting_structure": "a calculated one from the Open Quantum Materials Database"}, "values": {"plasma_frequency_eV": 3.36, "rms_fermi_velocity_1e5_m_per_s": 3.6, "resistivity_times_mean_free_path_1e-16_ohm_m2": 16.9, "lowest_plasma_frequency_eV": 2.41, "highest_plasma_frequency_eV": 3.75, "resistivity_times_mean_free_path_along_best_axis_1e-16_ohm_m2": 14.2, "resistivity_times_mean_free_path_along_worst_axis_1e-16_ohm_m2": 27.9}, "ground_state": {"method": "r²SCAN", "program": "dft", "energy_above_hull_meV_per_atom": 134, "magnetic_order": "antiferromagnetic"}, "notes_on_the_results": {"notes": ["The plasma frequency is 3.75 eV in the ab plane and 2.41 along c, with a root mean square of 3.36. On their own k-mesh, these sums have 0.43 states per eV and atom at the Fermi level.", "The resistivity times λ is 14.2 × 10⁻¹⁶ Ω m² in the ab plane and 27.9 along c, with a harmonic mean of 16.9.", "The remaining notes are on the crystal's structure and ground state.", "Another structure of this formula, one from the Materials Project in space group Fm-3m, lies 70 meV per atom below the crystal."]}, "run_times": {"this_property": ["r²SCAN single point with band energies, 3 runs (8 atoms, 800 k-points, spin-polarised): from 11 s (bands at 87 k-points) to 16 s (bands at 320 k-points) on 16 vCPUs (AMD EPYC), summing to 42 s.", "BoltzTraP2, band interpolation and Boltzmann transport, 2 runs (8 atoms, 10 bands): 6 s (180 irreducible k-points) and 7 s (87 irreducible k-points) on 4 vCPUs (AMD EPYC).", "Together these used 12 vCPU-minutes."]}}